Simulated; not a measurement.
{"formula": "MgCdTeSe", "space_group": "R3m", "property": "surface energy and band edges", "of": {"face": "(0 1 -1 8)", "terminations": ["CdSe, with MgTe at 0.18 Å beneath it as cut", "MgTe, with CdSe at 0.18 Å beneath it as cut"]}, "method": {"name": "r²SCAN+rVV10 on a slab", "program": "dft"}, "notes": ["The cut breaks 1.8 Cd–Se (2.65 Å), 1.8 Cd–Te (2.78 Å), 1.8 Mg–Se (2.63 Å) and 1.8 Mg–Te (2.80 Å) bonds per nm², for the two new faces together.", "The slab's two sides differ, so its energy and stress are their means, and any pair of numbers is in the order of the terminations.", "The slab is bare and stoichiometric. A learned potential (PET-OMat) chose its cut.", "The values leave out spin–orbit coupling.", "The remaining notes are on the crystal's structure and ground state.", "The gap in r²SCAN+rVV10 is typically 20 to 30% too narrow, by our tests.", "With spin–orbit coupling a gap in r²SCAN+rVV10 is usually too narrow, so it needn't be nearer the real one than the gap without."], "caution": "Some of these results are doubtful; see the notes after them.", "structure": {"cell": {"a": 4.409, "c": 21.656}, "sites": [["Mg", "3a", 0, 0, 0], ["Cd", "3a", 0, 0, 0.4864], ["Te", "3a", 0, 0, 0.8709], ["Se", "3a", 0, 0, 0.364]], "relaxed_in": "r²SCAN+rVV10", "starting_structure": "a calculated one from the Alexandria database", "slab": {"atoms": 40, "thickness_A": 22.1, "surface_cell": {"a": 4.41, "b": 12.48, "gamma": 90.0}}}, "values": {"mean_surface_energy_J_per_m2": null, "ionisation_energy_eV": null, "electron_affinity_eV": null}, "ground_state": {"method": "r²SCAN+rVV10", "program": "dft", "energy_above_hull_meV_per_atom": 72, "magnetic_order": "none"}, "notes_on_the_results": {"notes": ["As cut, the slab has an electric field inside, from a polar cut or from charge that passes between its sides, and it wasn't relaxed. Another termination of this face needn't have one. Such a field tilts a slab's levels, and makes its energy depend on its thickness. So its figures are unreliable, and none is given as a value."], "on_the_method": {"known_error": "None applies, since it gives no value."}}, "run_times": {"this_property": ["The learned potential PET-OMat, first guess at the structure, which DFT may not use (4 atoms): 12 s on 4 vCPUs (AMD EPYC).", "The learned potential PET-OMat, screening and relaxations of candidate slabs, 5 runs (at most 128 atoms): from 51 s (1 face) to 2.8 min (12 faces) on 16 vCPUs, summing to 6.8 min.", "r²SCAN+rVV10 relaxation in a fixed cell (28 atoms, 9 k-points, cell with vacuum, 4 steps): 81 s on 4 vCPUs (Intel Xeon 6975P-C).", "r²SCAN+rVV10 single point, 3 runs: from 7 s (4 atoms, 110 k-points) to 49 s (28 atoms, 9 k-points, cell with vacuum) on 4 vCPUs, summing to 73 s.", "r²SCAN+rVV10 relaxation in a fixed cell, 3 runs (cell with vacuum): from 24 s (20 atoms, 8 k-points, 5 steps) to 44 s (28 atoms, 8 k-points, 6 steps) on 16 vCPUs (AMD EPYC), summing to 1.9 min.", "r²SCAN+rVV10 single point, 13 runs (cell with vacuum): from 15 s (20 atoms, 15 k-points) to 3.1 min (40 atoms, 64 k-points) on 16 vCPUs (AMD EPYC), summing to 14 min.", "r²SCAN+rVV10 single point, 7 runs: from 11 s (4 atoms, 120 k-points) to 2.1 min (4 atoms, 1,984 k-points) on 4 vCPUs (AMD EPYC), summing to 5.9 min.", "r²SCAN+rVV10 single point with band energies, 2 runs (cell with vacuum): 59 s (28 atoms, 15 k-points, bands at 26 k-points) and 76 s (40 atoms, 9 k-points, bands at 20 k-points) on 16 vCPUs (AMD EPYC).", "r²SCAN+rVV10 single point with band energies, 2 runs (4 atoms, bands at 1 k-point): 7 s (64 k-points) and 8 s (108 k-points) on 4 vCPUs (AMD EPYC).", "HSE06 single point, 3 runs: from 9 s (4 atoms, 108 k-points) to 53 s (28 atoms, 4 k-points, cell with vacuum) on 16 vCPUs (AMD EPYC), summing to 1.9 min.", "Together these used 7.8 vCPU-hours.", "These runs were for 7 cuts of its faces together."]}}